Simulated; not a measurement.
{"formula": "Y3Sb2Se", "space_group": "P-3m1", "property": "orbital make-up of the electronic states", "method": {"name": "r²SCAN+rVV10, with Löwdin's projections of the states", "program": "our DFT code", "known_error": "In our tests on 61 crystals, our DFT code and VASP agreed within 0.05 eV on a centre and 1 point on a share nine times in ten, but another choice of orbitals often changes a share by 10 to 60% of itself, and typically moves a centre by 0.1 eV, or by 0.3 for an early metal's d and 0.7 for a metal's p."}, "notes": ["Our DFT code projects the states on free atoms' orbitals, made orthogonal by Löwdin's method, and our own script averages over energy, so counts and shares are approximate.", "A shell's centre is the mean energy of the middle 80% of its filled states, over all its element's atoms, and its marks are the means around their 10% and 90% points. Its count includes its share of the bonds, so a formally empty shell has one too.", "Energies are from the Fermi level, and states are counted down to −17 eV. A shell may have gaps between its marks, so its centre is a mean and needn't be a level. Weight in a distant band can pull a mark far out, and the centre too.", "Densities of states are of both spins, and are converged to about 5%, except beside narrow peaks and in dips. Those at the Fermi level are averaged over about 0.1 eV, so beside a steep edge they take in its tail.", "The rest of the states lies in shells that aren't named, such as most elements' outer s, or in no orbital, as between the atoms. Most metals' empty p shells aren't projected on, so their neighbours' counts and shares take in part of that weight.", "The d shell of Y is wide enough to take in part of the neighbours' states, so its weight in the filled states and at the Fermi level can be too high.", "These states are calculated without spin–orbit coupling, which would split Sb 5p and Se 4p."], "values": {"filled_shells": {"Y 4d": {"electrons_per_atom": 2.0, "centre_eV": -3.33, "lower_mark_eV": null, "upper_mark_eV": -0.8}, "Sb 5s": {"electrons_per_atom": 1.5, "centre_eV": -9.74, "lower_mark_eV": -10.2, "upper_mark_eV": -9.0}, "Sb 5p": {"electrons_per_atom": 3.9, "centre_eV": -2.85, "lower_mark_eV": -4.2, "upper_mark_eV": -1.8}, "Se 4p": {"electrons_per_atom": 4.7, "centre_eV": -4.99, "lower_mark_eV": -5.8, "upper_mark_eV": -3.7}}, "states_at_the_fermi_level_per_eV_per_atom": 0.28, "mean_states_per_eV_per_atom_in_ranges_from_the_fermi_level": {"−1.5 to 0 eV": 0.16, "−0.3 to 0 eV": 0.24, "0 to 0.3 eV": 0.34, "0 to 1.5 eV": 0.55}, "shares_at_the_fermi_level_percent": {"Y 4d": 80, "Sb 5p": 11, "Se 4p": 3, "the rest": 6}, "states_at_the_fermi_level_per_eV_per_atom_of_its_element": {"Y 4d": 0.44, "Sb 5s": 0.003, "Sb 5p": 0.087, "Se 4p": 0.051}}, "structure": {"cell": {"a": 4.275, "c": 10.446}, "sites": [["Y", "1a", 0, 0, 0], ["Y", "2d", "1/3", "2/3", 0.3422], ["Sb", "2d", "1/3", "2/3", 0.8264], ["Se", "1b", 0, 0, 0.5]], "relaxed_in": "r²SCAN+rVV10", "starting_structure": "a calculated one from the Open Quantum Materials Database"}, "ground_state": {"method": "r²SCAN+rVV10", "program": "our DFT code", "energy_above_hull_meV_per_atom": 10, "magnetic_order": "none"}, "notes_on_the_results": {"notes": ["Part of Y 4d lies far down, among the s bands, which pull its lower mark down to −8.5 eV, so that isn't given as a value.", "Within 1.5 eV of the Fermi level the density of states, per eV and atom and averaged over about 0.1 eV, is highest (0.81) at +1.35 eV. Within 1.5 eV of the Fermi level it is lowest (0.097) at −1.05 eV.", "The remaining notes are on the crystal's structure and ground state.", "The crystal lies 10 meV per atom above another structure of this formula, one from OQMD in space group Immm."]}, "run_times": {"this_property": ["Our DFT code, r²SCAN+rVV10 single point with density of states (6 atoms, 400 k-points, 2,268-point k-mesh for the density of states): 13 s on 16 vCPUs (AMD EPYC)."]}}